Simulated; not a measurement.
{"formula": "BaLaIn", "space_group": "P4/nmm", "property": "magnetic moments under pressure", "method": {"name": "r²SCAN, from cells of slightly less and more volume with the shape and atoms relaxed, at 0 K", "program": "dft", "known_error": "In our tests of r²SCAN on three strongly magnetic metals, the net moment's fall with pressure was within 12% of the measured one in two of them, but three times too small in YFe₂, and in 29 crystals whose d ln m/d ln V was 1 or more, another meta-GGA found no magnetic order in half, and typically differed by a factor of two in the rest."}, "caution": "Some of these results are doubtful; see the notes after them.", "values": {"log_moment_slope_with_log_volume": null, "hydrostatic_bulk_modulus_GPa": 23.5}, "structure": {"origin_choice": 2, "cell": {"a": 5.358, "c": 8.618}, "sites": [["Ba", "2c", 0.25, 0.25, 0.3641], ["La", "2a", 0.75, 0.25, 0], ["In", "2c", 0.25, 0.25, 0.7708]], "relaxed_in": "r²SCAN", "starting_structure": "a calculated one from the Alexandria database"}, "ground_state": {"method": "r²SCAN", "program": "dft", "energy_above_hull_meV_per_atom": 21, "magnetic_order": "ferromagnetic", "kind_of_order_is_decided_in_this_method": false}, "notes_on_the_results": {"notes": ["With 2% less and more volume (steps of 0.02 in ln V), and the shape and atoms relaxed, in the same magnetic order, the pressure changes by +0.48 and −0.46 GPa, which is a bulk modulus of 23.5 GPa. Each 1% of volume changes a by 0.42% and c by 0.17%.", "The integral of the spin density's size, which is 0.19 μB per atom, changes by −9.87% when squeezed and by +5.12% when stretched. Those make no single slope, as where the spin state changes. The squeezed side alone gives a d ln m/d ln V of 4.93 and the stretched side 2.56, and neither counts as a result.", "The remaining notes are on the crystal's structure and ground state.", "The magnetic order is undecided, since the lowest states are too close to rank with confidence. DFT often gives a metal weak moments that the real one lacks, so this one's may not be real."]}, "run_times": {"this_property": ["r²SCAN relaxation in a fixed cell, 5 runs (6 atoms, 384 k-points, spin-polarised): from 22 s (1 step) to 39 s (4 steps) on 16 vCPUs, summing to 2.3 min."]}}